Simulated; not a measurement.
{"formula": "Sr4PdTl3", "space_group": "P4/mmm", "property": "relaxed structure and formation energy", "method": {"name": "r²SCAN", "program": "our DFT code", "known_error": "On alloys and other crystals with few anions or none in our tests, it missed measured formation enthalpies by 0.05 eV per atom and volumes by 1.5% on average. Its competing phases and elements may have used any of our builds. Put on one zero, their energies agreed within 0.13 meV per atom in nine of ten, but about one magnetic run in fifty ended in another state."}, "notes": ["A learned potential took the relaxation's first steps, and DFT finished it. No distortion of lower symmetry was looked for, except any that an order of spins or orbitals brings, so the crystal may be unstable against one.", "The values with spin–orbit coupling rest on a further run, with no atom moved and the spins started along c. All the others leave it out. In our tests on six compounds, our DFT code and VASP differed by 0.01 eV per atom on average in the coupling's effect on the formation energy.", "The hull is built from a list of measured and predicted phases of these elements, in the same method. Most of those were relaxed by a learned potential and then loosely by DFT, which in a few left the potential's cell as it was.", "In our tests the cohesive energies of 22 transition metals missed by 0.4 eV per atom on average, and a compound carries its elements' errors in proportion.", "Without spin–orbit coupling, which lowers free atoms of Tl, Pb, Bi and Po, the cohesive energy is too high.", "The states at the Fermi level are averaged over about 0.1 eV.", "A label such as Sr1 counts that element's sites, in the structure's order.", "The formation energy is relative to fcc Sr (ferromagnetic in r²SCAN, unlike the real metal; the moments lower that metal by about 8 meV per Sr atom), fcc Pd (ferromagnetic in r²SCAN, unlike the real metal; the moments lower that metal by about 10 meV per Pd atom) and hcp Tl.", "Our list of phases has no other structure of this formula, so none was compared."], "caution": "Some of these results are doubtful; see the notes after them.", "structure": {"cell": {"a": 3.97, "c": 16.024}, "sites": [["Sr", "2g", 0, 0, 0.1108], ["Sr", "2g", 0, 0, 0.3703], ["Pd", "1c", 0.5, 0.5, 0], ["Tl", "1d", 0.5, 0.5, 0.5], ["Tl", "2h", 0.5, 0.5, 0.239]], "relaxed_in": "r²SCAN", "before_relaxation": {"source": "a calculated one from the Alexandria database", "space_group": "P4/mmm", "cell": {"a": 3.969, "c": 16.403}, "sites": [["Sr", "2g", 0, 0, 0.1088], ["Sr", "2g", 0, 0, 0.3707], ["Pd", "1c", 0.5, 0.5, 0], ["Tl", "1d", 0.5, 0.5, 0.5], ["Tl", "2h", 0.5, 0.5, 0.2424]]}}, "values": {"formation_energy_eV_per_atom": -0.502, "energy_above_hull_meV_per_atom": 38, "cohesive_energy_eV_per_atom": 2.69, "band_gap_eV": 0.0, "states_at_fermi_level_per_eV_per_atom": 0.21, "unenhanced_sommerfeld_coefficient_mJ_per_K2_per_mol_of_atoms": 0.49, "density_g_per_cm3": 7.04, "volume_Å3_per_atom": 31.57, "magnetic_order": "antiferromagnetic", "kind_of_order_is_decided_in_this_method": true, "net_moment_μB_per_formula_unit": 0.0, "formation_energy_with_spin_orbit_eV_per_atom": -0.542, "band_gap_with_spin_orbit_eV": 0.0, "states_at_fermi_level_with_spin_orbit_per_eV_per_atom": 0.21, "dimensions_of_bonding": 3, "is_polar": false, "nearest_neighbours_Å": {"Sr–Pd": 3.32, "Sr–Tl": 3.48}, "neighbours": {"Sr1": "4 Pd at 3.32 Å, 4 Tl at 3.48 Å and 5 Sr (1 at 3.55 and 4 at 3.97 Å)", "Sr2": "8 Tl (4 at 3.49 and 4 at 3.51 Å) and 4 Sr at 3.97 Å", "Pd": "8 Sr at 3.32 Å [cube]", "Tl1": "8 Sr at 3.49 Å", "Tl2": "8 Sr (4 at 3.48 and 4 at 3.51 Å)"}, "shortest_distances_of_other_pairs_Å": {"Pd–Tl": 3.83, "Pd–Pd": 3.97, "Tl–Tl": 3.97}, "lowest_mixture_of_other_formulas": [{"formula": "SrTl", "space_group": "Pm-3m", "share_of_atoms": 0.625, "formation_energy_eV_per_atom": -0.518, "structure_is_from": "the Materials Project"}, {"formula": "Sr2Pd2Tl", "space_group": "C2/c", "share_of_atoms": 0.208, "formation_energy_eV_per_atom": -0.626, "structure_is_by_analogy": true}, {"formula": "Sr5Pd2Tl", "space_group": "I4/mcm", "share_of_atoms": 0.167, "formation_energy_eV_per_atom": -0.516, "structure_is_from": "Alexandria"}], "energy_above_that_mixture_meV_per_atom": 38}, "notes_on_the_results": {"notes": ["Only some starts reach its moments, and DFT often gives such a metal moments that the real one lacks, so this one's may not be real.", "It has no gap, as the valence and conduction bands overlap, by at least 0.24 eV.", "With spin–orbit coupling it has no gap, as the valence and conduction bands overlap by at least 0.14 eV. Without it there is none, as they overlap by at least 0.24 eV. The two overlaps come from different k-points, so a change in them needn't all be the coupling's."]}, "run_times": {"relaxation_and_ground_state": ["The learned potential PET-MAD, first guess at the structure, which DFT may not use (8 atoms): 17 s on 4 vCPUs (AMD EPYC).", "Our DFT code, r²SCAN single point, 10 runs (8 atoms): from 11 s (196 k-points, light settings) to 41 s (243 k-points, spin-polarised, light settings) on 4 vCPUs (Intel Xeon), summing to 3.8 min.", "Our DFT code, r²SCAN single point, 11 runs (16 atoms, spin-polarised): from 12 s to 32 s (both of those: 128 k-points, light settings) on 16 vCPUs, summing to 4.0 min.", "Our DFT code, r²SCAN relaxation, 2 runs: 15 s (8 atoms, 196 k-points, 5 steps) and 20 s (16 atoms, 100 k-points, spin-polarised, 4 steps) on 16 vCPUs.", "Our DFT code, r²SCAN single point with band energies, 3 runs (16 atoms, 200 k-points, spin-polarised): from 49 s (bands at 27 k-points) to 78 s (bands at 34 k-points) on 16 vCPUs (Intel Xeon), summing to 3.1 min.", "Our DFT code, r²SCAN single point with density of states (16 atoms, 49 k-points, 392-point k-mesh for the density of states, spin-polarised): 22 s on 16 vCPUs (Intel Xeon).", "Our DFT code, r²SCAN+SOC single point with density of states (16 atoms, 49 k-points, 392-point k-mesh for the density of states): 1.8 min on 16 vCPUs (Intel Xeon).", "Our DFT code, r²SCAN+SOC single point with band energies (16 atoms, 49 k-points, bands at 10 k-points): 49 s on 16 vCPUs (Intel Xeon).", "Together these used 3.1 vCPU-hours."]}}